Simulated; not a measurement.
{"formula": "CuInS2", "space_group": "I-42d", "property": "the gap and the moments in a hybrid functional", "method": {"name": "a hybrid functional, starting from the crystal as relaxed in r²SCAN", "program": "dft", "settings": {"hybrid": "PBE0"}, "run_in": "PBE0", "as_run": ["The DFT code calculated the crystal as relaxed in r²SCAN, with no atom moved, in PBE0, which has 25% exact exchange at every range, with the rest of exchange and correlation from PBE."], "in_general": "Bands and any moments are made self-consistent in the hybrid from the ground state's magnetic order, with atoms held and without spin–orbit coupling. The less a crystal screens, the more exact exchange it needs. In our tests against 125 nonmagnetic solids' measured gaps, HSE06 was mostly nearer where PBE0 gave under 5 eV, which averaged 0.5 too wide. PBE0 was nearer above. Beyond 6.5 eV both fell short. The DFT code gives the levels and the moments, and our own scripts find the band edges among them."}, "notes": ["The DFT code calculated the crystal as relaxed in r²SCAN, with no atom moved, in PBE0, which has 25% exact exchange at every range, with the rest of exchange and correlation from PBE."], "structure": {"cell": {"a": 5.521, "c": 11.132}, "sites": [["Cu", "4a", 0, 0, 0], ["In", "4b", 0, 0, 0.5], ["S", "8d", 0.2217, 0.25, 0.125]], "relaxed_in": "r²SCAN", "starting_structure": "a measured one from the Crystallography Open Database"}, "values": {"band_gap_by_PBE0_in_eV": 1.82}, "notes_on_the_results": {"notes": ["Band gap (PBE0): 1.82 eV, direct, at Γ. r²SCAN's own gap is 0.36 eV, and direct."]}, "run_times": {"this_calculation": ["PBE0 single point (8 atoms, 5×5×5 k-mesh): 33 s on 16 vCPUs (AMD EPYC).", "PBE0 single point with band energies (8 atoms, 5×5×5 k-mesh, bands at 2 k-points): 92 s on 16 vCPUs (Intel Xeon).", "Together these used 33 vCPU-minutes."]}}